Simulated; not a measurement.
{"formula": "MoNi5Cu2", "space_group": "I4/mmm", "property": "Bader charges", "method": {"name": "r²SCAN, with Bader's analysis of the density", "program": "our DFT code", "known_error": "In our tests on over 100 crystals, our DFT code's and VASP's mean charges of an element differed by 0.01 e in the median, and by about 0.3 e at most, in perchlorates, where our DFT code's match a calculation with all the electrons."}, "notes": ["Sites are numbered by element in the order of the structure's list, and are given only where an element's atoms differ by 0.05 e or more.", "A Bader charge is not an oxidation state: in a salt it's usually smaller, and in an alloy it also counts how the atoms share the space.", "Our own script averages the atoms' charges, and gives any maximum of the density on a bond between two like atoms of a non-metal or metalloid to those atoms.", "Electrons between the atoms, as in an electride, count as an atom's unless the density has a maximum there."], "values": {"mean_charges_e": {"Mo": 0.8, "Ni": -0.16, "Cu": 0.01}, "charges_of_unlike_sites_e": {"Ni1": -0.23, "Ni2": -0.15}, "mean_basin_volumes_Å3": {"Mo": 12.6, "Ni": 11.0, "Cu": 11.2}}, "structure": {"cell": {"a": 3.592, "c": 13.963}, "sites": [["Mo", "2a", 0, 0, 0], ["Ni", "2b", 0, 0, 0.5], ["Ni", "8g", 0, 0.5, 0.1243], ["Cu", "4e", 0, 0, 0.2523]], "relaxed_in": "r²SCAN", "starting_structure": "a calculated one from the Alexandria database"}, "ground_state": {"method": "r²SCAN", "program": "our DFT code", "energy_above_hull_meV_per_atom": 36, "magnetic_order": "none"}, "run_times": {"this_property": ["Our DFT code, r²SCAN single point with Bader charges (8 atoms, 1,125 k-points): 33 s on 4 vCPUs (AMD EPYC)."]}}